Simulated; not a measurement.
{"material": "amorphous SiO₂/largely crystalline HfO₂ with an oxide layer of 75% Nb and 25% Mo", "family": "dipole layers between amorphous silica and largely crystalline hafnia", "design": {"dopant": "Mo", "codopant": "Nb", "share": 75}, "added_cations_1e14_per_cm2": {"Mo": 1.81, "Nb": 5.44}, "method": "Learned potentials made this structure. NEP89 quenched the two films, and PET-MAD relaxed them, and then, with every mass set to 25 u, melted the middle of the stack at 5000 K, held it at 3200 K for 4.5 ps, cooled it to 1400 K in 9 ps and then to 100 K, and relaxed it. r²SCAN at 500 eV (PAW, Γ point, dipole correction) then relaxed it for up to 12 steps, towards 0.12 eV/Å. Atoms tagged 0 stayed where the potentials put them, and those tagged 2 moved as one body. The undoped stacks' and crystalline oxides' values were calculated beforehand in the DFT code, with the same PAW files. A threshold shift is the vacuum step of a blank, which is the same stack with a layer of HfO₂, less this stack's.", "check_against_measurements": "This method missed its check: for six elements, differences between mean shifts were 0.32 V off, where 0.25 was allowed and predicting no change gives 0.44. That supports a large change's direction, and not its size. The other quantities are unchecked. No measured shift was compared for Mo. No measured shift was compared for Nb.", "limits": "There is no silicon channel, gate metal or fixed charge, and the layer was put at the interface by hand. The potentials have no explicit long-range electrostatics. PET-MAD's energies favour large dipoles more than r²SCAN's do, so it probably exaggerates differences between layers. The slab's free faces can set its gap. The melt's height is fixed by an assumed volume for each oxide, which the added thickness mostly repeats.", "note": "This is one small glass. Its step scatters from glass to glass by 0.6 to 1.2 V, depending on the layer, so only the mean of many is a prediction. A state's shares are as the DFT code divides it among the atoms, and another division would give other shares.", "zero_of_the_shifts": "The blank only adds HfO₂ to HfO₂, which should shift nothing, yet its vacuum step lies 0.26 ± 0.05 V from that of the stack with no layer, for an unknown cause. So the zero of these shifts is unsure by about that much, and those from the blank were mostly more negative than the measured ones. This layer's mean shift is negative from the blank and positive from the stack with no layer, so the calculation doesn't show which way it moves a threshold.", "threshold_shift_of_all_cells_V": {"mean": -0.178, "standard_error": 0.065, "cells": 124, "mean_from_the_stack_with_no_layer": 0.084}, "r2SCAN": {"vacuum_step_hafnia_less_silica_eV": -1.063, "slab_gap_eV": 2.848, "highest_filled_state_shares": {"O": 0.96, "Si": 0.0, "Hf": 0.04, "Nb": 0.0, "Mo": 0.0}, "lowest_empty_state_shares": {"O": 0.35, "Si": 0.0, "Hf": 0.03, "Nb": 0.16, "Mo": 0.45}, "threshold_shift_V": -0.332, "largest_force_left_eV_per_angstrom": 0.2, "dopants": {"Mo": {"effective_coordination_number": 3.93, "oxygen_bond_angstrom": 1.79, "share_of_its_oxygens_on_Si": 0.0, "share_of_its_oxygens_on_Hf": 0.44}, "Nb": {"effective_coordination_number": 4.79, "oxygen_bond_angstrom": 1.927, "share_of_its_oxygens_on_Si": 0.16, "share_of_its_oxygens_on_Hf": 0.48}}, "Si_O_Si_bridges": 46, "oxygens_on_one_Si": 4, "O_O_bonds": 0}, "structure_from_the_learned_potentials": {"cell_angstrom": [10.5, 10.5, 30.0], "elements": "O O Si O Si O O O O O Si Si O O O O O O O Si O O Si O O O O O Si O O O O Si O Si O Si O O Si O O O Si O O O Si O Si Si Si Si Si O O O O O O O O O Si Si Si Si O Si O Si O O O Hf O O O O O O O Hf Hf O O O O O Hf Hf O O O O O O Hf Hf O O Hf O Hf O O Hf Hf O Hf Hf O O Hf O Hf O O Hf O O O O O O Hf O Hf O O Hf O O O Hf O Hf Hf O O Hf Hf O O Nb O O O O O Mo O O O O Nb Nb O O O O Nb O O Nb O O O Mo O Nb O", "tags": "11101100100001111100010011001010101110101001101101000000001100000111111121221212111222211121221111211111122112211222122221212222112211121122211211111111111111111111111111111", "positions_angstrom": [[2.348, 3.536, 11.564], [10.271, 4.631, 9.585], [1.882, 0.536, 9.512], [2.556, 7.418, 8.719], [1.163, 2.452, 11.556], [8.82, 2.328, 14.106], [2.048, 0.667, 7.892], [3.734, 3.728, 5.959], [1.206, 9.609, 9.838], [0.396, 8.59, 7.675], [4.088, 7.032, 8.369], [5.14, 9.681, 6.84], [4.251, 5.845, 7.281], [1.007, 1.818, 10.042], [6.615, 8.804, 10.259], [7.967, 4.07, 12.432], [0.149, 7.299, 9.818], [0.898, 5.748, 11.682], [7.866, 5.01, 7.57], [4.957, 4.532, 6.643], [5.914, 10.472, 8.041], [8.133, 0.099, 9.371], [1.022, 4.642, 8.532], [4.654, 8.32, 7.579], [4.254, 1.887, 12.189], [7.472, 8.388, 12.926], [7.579, 8.41, 7.87], [7.849, 2.363, 8.309], [8.934, 2.797, 12.541], [9.134, 9.117, 5.798], [10.466, 3.201, 12.297], [1.551, 3.405, 7.62], [7.205, 4.314, 9.922], [1.189, 8.236, 9.023], [6.019, 10.412, 12.252], [10.222, 5.969, 10.58], [4.973, 8.026, 12.034], [7.139, 3.821, 8.389], [3.517, 5.863, 11.764], [9.204, 5.132, 5.427], [2.278, 5.073, 11.143], [6.347, 9.361, 5.764], [3.873, 10.435, 6.167], [2.279, 5.037, 9.502], [6.334, 8.903, 11.862], [7.524, 7.031, 5.683], [6.167, 5.783, 11.807], [8.712, 1.859, 11.194], [2.306, 0.413, 6.309], [3.195, 0.372, 10.502], [7.704, 5.474, 6.021], [7.001, 9.549, 8.865], [0.225, 5.644, 5.814], [2.143, 3.384, 6.079], [7.676, 8.526, 6.245], [5.615, 3.677, 7.86], [6.231, 4.824, 5.614], [2.024, 1.841, 5.575], [4.9, 6.666, 9.695], [6.325, 1.833, 10.557], [0.423, 7.21, 5.358], [0.58, 5.734, 7.408], [1.295, 9.807, 5.643], [1.266, 4.502, 5.25], [0.193, 8.676, 6.083], [4.87, 6.587, 11.313], [7.509, 5.093, 11.293], [7.799, 1.602, 9.845], [8.725, 6.15, 11.118], [5.796, 1.49, 12.062], [1.643, 1.203, 12.448], [3.15, 0.708, 12.119], [9.192, 6.852, 22.916], [7.144, 1.01, 17.017], [7.443, 9.604, 24.689], [5.696, 8.315, 24.31], [4.027, 0.194, 21.041], [2.197, 4.332, 22.726], [3.707, 8.276, 20.313], [3.947, 1.922, 24.748], [7.358, 5.815, 17.345], [9.978, 8.759, 15.222], [5.7, 2.719, 18.784], [9.199, 3.073, 24.314], [0.444, 0.488, 23.215], [5.701, 4.323, 22.729], [0.448, 1.922, 24.743], [7.393, 8.157, 20.971], [0.542, 8.232, 20.694], [9.535, 4.273, 16.194], [9.194, 8.316, 24.308], [9.124, 9.293, 20.637], [3.94, 9.606, 24.684], [7.444, 7.164, 24.736], [9.052, 2.644, 18.951], [5.79, 7.779, 19.088], [4.019, 5.367, 21.131], [2.493, 1.969, 15.22], [7.444, 5.732, 23.209], [7.423, 1.476, 19.302], [7.291, 0.21, 21.03], [2.154, 0.537, 19.278], [5.65, 9.208, 20.633], [8.99, 0.159, 19.188], [2.133, 9.528, 20.625], [3.942, 7.166, 24.735], [3.945, 4.361, 24.681], [2.354, 4.286, 20.515], [0.191, 1.357, 19.117], [0.44, 9.607, 24.68], [3.943, 5.735, 23.209], [7.455, 6.665, 19.478], [7.545, 5.446, 21.088], [7.449, 1.92, 24.75], [3.945, 0.488, 23.222], [0.446, 4.362, 24.677], [3.818, 7.234, 18.488], [5.698, 9.574, 22.731], [2.195, 6.854, 22.912], [5.699, 3.07, 24.316], [2.198, 1.602, 22.927], [7.991, 0.018, 14.634], [5.694, 6.848, 22.919], [5.694, 0.036, 18.985], [2.192, 9.578, 22.726], [9.197, 4.327, 22.726], [2.198, 3.074, 24.312], [5.698, 1.599, 22.934], [3.971, 1.452, 19.276], [0.211, 10.307, 17.497], [9.195, 1.602, 22.93], [7.446, 0.485, 23.222], [0.465, 5.463, 21.021], [4.387, 8.698, 17.139], [2.902, 3.215, 18.647], [2.194, 8.318, 24.305], [9.092, 7.889, 19.131], [5.647, 3.97, 20.718], [0.444, 5.737, 23.204], [7.449, 4.36, 24.684], [9.189, 9.577, 22.729], [9.276, 4.01, 20.526], [0.42, 6.741, 19.317], [0.445, 7.166, 24.731], [1.827, 4.697, 16.344], [0.751, 8.845, 16.712], [4.273, 3.397, 16.516], [9.306, 5.385, 19.026], [6.381, 2.136, 13.44], [7.423, 2.9, 20.805], [10.479, 6.883, 17.117], [9.016, 5.815, 16.562], [2.192, 9.454, 15.677], [6.835, 3.462, 16.007], [4.578, 5.87, 17.158], [3.944, 2.834, 20.809], [5.723, 9.988, 17.003], [3.388, 0.364, 15.285], [3.928, 0.776, 17.194], [2.286, 5.832, 19.144], [0.907, 2.325, 17.403], [5.381, 0.29, 15.253], [8.153, 8.716, 14.721], [5.918, 5.149, 19.156], [0.318, 0.245, 21.037], [5.652, 4.363, 17.345], [3.436, 10.285, 13.424], [7.012, 8.72, 16.25], [0.626, 2.986, 20.377], [2.361, 3.174, 16.786], [8.564, 6.612, 15.048], [7.248, 1.839, 15.105], [1.836, 8.189, 18.281]]}, "structure_after_r2SCAN": {"cell_angstrom": [10.5, 10.5, 30.0], "elements": "O O Si O Si O O O O O Si Si O O O O O O O Si O O Si O O O O O Si O O O O Si O Si O Si O O Si O O O Si O O O Si O Si Si Si Si Si O O O O O O O O O Si Si Si Si O Si O Si O O O Hf O O O O O O O Hf Hf O O O O O Hf Hf O O O O O O Hf Hf O O Hf O Hf O O Hf Hf O Hf Hf O O Hf O Hf O O Hf O O O O O O Hf O Hf O O Hf O O O Hf O Hf Hf O O Hf Hf O O Nb O O O O O Mo O O O O Nb Nb O O O O Nb O O Nb O O O Mo O Nb O", "tags": "11101100100001111100010011001010101110101001101101000000001100000111111121221212111222211121221111211111122112211222122221212222112211121122211211111111111111111111111111111", "positions_angstrom": [[2.486, 3.534, 11.612], [10.26, 4.617, 9.564], [1.919, 0.514, 9.488], [2.556, 7.418, 8.719], [1.331, 2.414, 11.568], [8.983, 1.886, 13.793], [2.048, 0.667, 7.892], [3.734, 3.728, 5.959], [1.191, 9.614, 9.84], [0.396, 8.59, 7.675], [4.088, 7.032, 8.369], [5.14, 9.681, 6.84], [4.251, 5.845, 7.281], [1.145, 1.841, 10.04], [6.617, 8.721, 10.187], [8.043, 3.906, 12.409], [0.162, 7.283, 9.835], [0.886, 5.689, 11.685], [7.866, 5.01, 7.57], [4.957, 4.532, 6.643], [5.914, 10.472, 8.041], [8.169, 0.058, 9.337], [1.022, 4.642, 8.532], [4.654, 8.32, 7.579], [4.363, 1.684, 12.138], [7.708, 8.142, 12.683], [7.579, 8.41, 7.87], [7.849, 2.363, 8.309], [9.084, 2.677, 12.395], [9.134, 9.117, 5.798], [10.606, 3.146, 12.279], [1.551, 3.405, 7.62], [7.218, 4.266, 9.922], [1.189, 8.236, 9.023], [6.294, 10.278, 12.208], [10.222, 5.938, 10.575], [5.138, 7.904, 12.064], [7.139, 3.821, 8.389], [3.496, 5.914, 11.768], [9.204, 5.132, 5.427], [2.291, 5.059, 11.166], [6.347, 9.361, 5.764], [3.873, 10.435, 6.167], [2.267, 5.019, 9.523], [6.484, 8.758, 11.796], [7.524, 7.031, 5.683], [6.142, 5.587, 11.816], [8.911, 1.87, 10.987], [2.306, 0.413, 6.309], [3.289, 0.285, 10.358], [7.704, 5.474, 6.021], [7.001, 9.549, 8.865], [0.225, 5.644, 5.814], [2.143, 3.384, 6.079], [7.676, 8.526, 6.245], [5.615, 3.677, 7.86], [6.231, 4.824, 5.614], [2.024, 1.841, 5.575], [4.899, 6.629, 9.696], [6.446, 1.765, 10.579], [0.423, 7.21, 5.358], [0.58, 5.734, 7.408], [1.295, 9.807, 5.643], [1.266, 4.502, 5.25], [0.193, 8.676, 6.083], [4.91, 6.5, 11.315], [7.534, 4.975, 11.318], [7.874, 1.572, 9.781], [8.725, 6.061, 11.138], [5.91, 1.325, 12.043], [1.796, 1.106, 12.383], [3.252, 0.533, 11.98], [9.497, 6.167, 22.392], [7.289, 0.398, 16.677], [7.748, 8.92, 24.166], [6.0, 7.631, 23.786], [4.312, -0.468, 20.55], [2.502, 3.647, 22.202], [4.131, 7.604, 19.819], [4.252, 1.237, 24.225], [7.673, 5.247, 16.927], [10.35, 8.209, 14.816], [6.024, 2.243, 18.357], [9.504, 2.388, 23.79], [0.749, -0.197, 22.692], [6.006, 3.639, 22.206], [0.753, 1.237, 24.219], [7.694, 7.509, 20.45], [0.844, 7.57, 20.243], [9.873, 3.747, 15.631], [9.498, 7.632, 23.785], [9.448, 8.666, 20.119], [4.245, 8.921, 24.16], [7.749, 6.479, 24.213], [9.369, 2.021, 18.442], [6.241, 7.432, 18.366], [4.286, 4.742, 20.638], [2.875, 1.21, 14.875], [7.749, 5.048, 22.686], [7.736, 0.878, 18.826], [7.637, -0.434, 20.531], [2.482, -0.068, 18.817], [5.976, 8.607, 20.149], [9.292, -0.464, 18.659], [2.473, 8.828, 20.06], [4.247, 6.481, 24.212], [4.249, 3.676, 24.158], [2.663, 3.626, 20.005], [0.507, 0.715, 18.618], [0.745, 8.922, 24.157], [4.248, 5.05, 22.686], [7.765, 6.103, 18.93], [7.81, 4.802, 20.493], [7.754, 1.235, 24.227], [4.25, -0.197, 22.698], [0.751, 3.678, 24.154], [4.218, 6.514, 18.011], [6.003, 8.89, 22.208], [2.5, 6.17, 22.388], [6.004, 2.385, 23.793], [2.502, 0.917, 22.404], [8.44, -0.419, 14.517], [5.999, 6.164, 22.396], [5.97, -0.499, 18.601], [2.497, 8.893, 22.202], [9.502, 3.642, 22.203], [2.502, 2.389, 23.788], [6.003, 0.914, 22.411], [4.275, 0.857, 18.832], [0.66, 9.708, 17.029], [9.5, 0.918, 22.406], [7.751, -0.2, 22.699], [0.768, 4.806, 20.497], [4.56, 8.053, 16.648], [3.248, 2.605, 18.145], [2.498, 7.633, 23.782], [9.427, 7.268, 18.612], [5.949, 3.439, 20.172], [0.749, 5.052, 22.68], [7.754, 3.676, 24.161], [9.494, 8.893, 22.206], [9.583, 3.379, 19.992], [0.768, 6.107, 18.849], [0.75, 6.482, 24.208], [2.204, 3.965, 15.659], [1.128, 8.189, 16.284], [4.664, 2.754, 16.022], [9.638, 4.77, 18.47], [6.422, 1.893, 13.478], [7.732, 2.298, 20.301], [10.889, 6.263, 16.651], [9.358, 5.245, 16.146], [2.554, 8.59, 15.176], [7.314, 2.911, 15.846], [4.873, 5.313, 16.499], [4.27, 2.226, 20.347], [6.035, 9.171, 16.748], [3.761, -0.453, 14.973], [4.27, 0.137, 16.8], [2.618, 5.186, 18.621], [1.191, 1.783, 16.945], [5.676, -0.673, 14.89], [8.522, 8.268, 14.421], [5.899, 4.819, 18.671], [0.632, -0.432, 20.492], [5.902, 3.801, 16.873], [3.583, 9.887, 13.049], [7.442, 8.104, 15.971], [0.932, 2.344, 19.872], [2.685, 2.485, 16.271], [8.896, 6.136, 14.688], [7.521, 1.308, 14.885], [2.189, 7.607, 17.954]]}, "run_times": ["melt and quench of 2 cells with the learned potential PET-MAD, 64 runs (173 atoms): 2,499 to 8,274 s each on 4 vCPUs (AMD EPYC, Intel Xeon).", "r²SCAN relaxation, 127 runs (173 atoms): 129 to 1,338 s each on 16 vCPUs (AMD EPYC, Intel Xeon).", "HSE06 single point, 4 runs (173 atoms): 445 to 1,099 s each on 16 vCPUs (AMD EPYC, Intel Xeon)."]}